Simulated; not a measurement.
{"formula": "MnF3·3H2O", "space_group": "P2_1/c", "property": "a calculation that gave no result", "of": {"calculation": "magnetocrystalline anisotropy", "settings": {"functional": "r2SCAN", "self-consistent": false}}, "method": {"name": "magnetocrystalline anisotropy, for the crystal as relaxed in r²SCAN+U+rVV10 (U = 1.7 eV on Mn)", "program": "dft"}, "notes": ["The remaining notes are on the crystal's structure and ground state.", "In our tests on oxides, the gap in r²SCAN with a U missed measured ones by 0.5 eV on average, and was about as often too wide as too narrow.", "r²SCAN+U+rVV10 can choose the wrong magnetic order, or give one to a crystal that really has none."], "caution": "The crystal's structure or ground state is in some doubt; see the notes after the results.", "structure": {"cell": {"a": 6.329, "b": 9.332, "c": 8.475, "beta": 99.73}, "sites": [["Mn", "2a", 0, 0, 0], ["Mn", "2d", 0.5, 0, 0.5], ["O", "4e", 0.0629, 0.0623, 0.7709], ["O", "4e", 0.2721, 0.6151, 0.5345], ["O", "4e", 0.3386, 0.1875, 0.3937], ["H", "4e", 0.0455, 0.5753, 0.8254], ["H", "4e", 0.2019, 0.046, 0.7384], ["H", "4e", 0.2631, 0.7195, 0.5162], ["H", "4e", 0.2596, 0.1844, 0.2848], ["H", "4e", 0.2565, 0.246, 0.4569], ["H", "4e", 0.378, 0.5976, 0.6319], ["F", "4e", 0.1478, 0.1555, 0.0884], ["F", "4e", 0.2429, 0.6061, 0.9758], ["F", "4e", 0.4582, 0.056, 0.702]], "relaxed_in": "r²SCAN+U+rVV10 (U = 1.7 eV on Mn)", "starting_structure": "a measured one from the Crystallography Open Database"}, "ground_state": {"method": "r²SCAN+U+rVV10", "program": "dft", "energy_above_hull_meV_per_atom": 0, "magnetic_order": "ferromagnetic", "kind_of_order_is_decided_in_this_method": false}, "notes_on_the_results": {"notes": ["The anisotropy is not settled, since the spins' response to spin–orbit coupling comes out unstable. An unstable response may be the method's fault, or the calculated collinear order may be no minimum.", "The remaining notes are on the crystal's structure and ground state.", "The magnetic order is undecided, since the lowest states are too close to rank with confidence."]}, "run_times": {"this_calculation": ["r²SCAN single point with force-theorem magnetic anisotropy, stopped by an error, 3 runs (52 atoms, 24 k-points, spin-polarised): 66 s to 2.6 min each on 16 vCPUs, summing to 5.2 min."]}}